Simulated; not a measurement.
{"formula": "Hf3V4Fe2", "space_group": "P-1", "property": "electric field gradients and quadrupole couplings", "method": {"name": "r²SCAN", "program": "dft", "known_error": "In our tests on 74 crystals, none a known magnet or with a U, 83 quadrupole couplings lay typically 10% from the measured ones, but small ones can be far off, and in four salts with nearly degenerate d orbitals Fe's Mössbauer splittings were mostly 1.6 to 3 times too large."}, "notes": ["The gradients are for atoms at rest. Vzz is the tensor's principal value of largest size. A coupling is the size of eQVzz/h, for the isotope's tabulated quadrupole moment Q (Stone, IAEA, INDC(NDS)-0833, 2021). A site's number counts its element's sites in the structure's order.", "Spin–orbit coupling is left out, which can move the gradients at and beside Hf. In our tests it moved some heavy elements' by next to nothing, and Bi's in Bi₂Se₃ by over half.", "The gradients are those of the magnetic state, whose order, uneven filling of the orbitals or slight distortion can give a site a gradient or an asymmetry that the structure's symmetry forbids. Where it makes a site's atoms differ, the largest is given. An NQR line leaves out the hyperfine field of that order, which would split it.", "The remaining notes are on the crystal's structure and ground state.", "r²SCAN can give a metal moments that are too large, or that the real one lacks, and can choose the wrong order."], "caution": "Some of these results are doubtful; see the notes after them.", "structure": {"cell": {"a": 5.041, "b": 5.058, "c": 12.55, "alpha": 89.21, "beta": 88.73, "gamma": 60.85}, "sites": [["Hf", "2i", 0.0019, 0.4966, 0.1229], ["Hf", "2i", 0.3325, 0.8337, 0.5423], ["Hf", "2i", 0.3344, 0.8366, 0.7934], ["V", "1a", 0, 0, 0], ["V", "1g", 0, 0.5, 0.5], ["V", "2i", 0.1686, 0.1648, 0.3323], ["V", "2i", 0.3325, 0.3353, 0.6673], ["V", "2i", 0.3338, 0.828, 0.1657], ["Fe", "1d", 0.5, 0, 0], ["Fe", "1e", 0.5, 0.5, 0], ["Fe", "2i", 0.167, 0.6647, 0.3322]], "relaxed_in": "r²SCAN", "starting_structure": "a guess, made by putting other elements into another crystal's structure, and relaxing or resizing it with learned potentials"}, "values": {"sites": {"Hf1": {"Vzz_1e21_V_per_m2": 4.79, "asymmetry": 0.89, "isotope": "177Hf", "quadrupole_coupling_size_MHz": 390, "highest_NQR_line_MHz": 76.5}, "Hf2": {"Vzz_1e21_V_per_m2": -4.87, "asymmetry": 0.12, "isotope": "177Hf", "quadrupole_coupling_size_MHz": 397, "highest_NQR_line_MHz": 85.0}, "Hf3": {"Vzz_1e21_V_per_m2": 4.71, "asymmetry": 0.97, "isotope": "177Hf", "quadrupole_coupling_size_MHz": 384, "highest_NQR_line_MHz": 73.9}, "V1": {"Vzz_1e21_V_per_m2": -1.21, "asymmetry": 0.73, "Vzz_axis": "at 35° to its shortest bond (to Fe)", "isotope": "51V", "quadrupole_coupling_size_MHz": 1.53, "highest_NQR_line_MHz": 0.309}, "V2": {"Vzz_1e21_V_per_m2": -0.28, "asymmetry": 0.24, "Vzz_axis": "at 47° to its shortest bond (to Fe)", "isotope": "51V", "quadrupole_coupling_size_MHz": 0.353, "highest_NQR_line_MHz": 0.075}, "V3": {"Vzz_1e21_V_per_m2": -0.32, "asymmetry": 0.88, "Vzz_axis": "at 25° to its shortest bond (to Fe)", "isotope": "51V", "quadrupole_coupling_size_MHz": 0.399, "highest_NQR_line_MHz": 0.078}, "V4": {"Vzz_1e21_V_per_m2": -0.55, "asymmetry": 0.57, "Vzz_axis": "at 48° to its shortest bond (to Fe)", "isotope": "51V", "quadrupole_coupling_size_MHz": 0.692, "highest_NQR_line_MHz": 0.143}, "V5": {"Vzz_1e21_V_per_m2": -0.9, "asymmetry": 0.42, "Vzz_axis": "at 40° to its shortest bond (to Fe)", "isotope": "51V", "quadrupole_coupling_size_MHz": 1.13, "highest_NQR_line_MHz": 0.239}, "Fe1": {"Vzz_1e21_V_per_m2": -1.55, "asymmetry": 0.29}, "Fe2": {"Vzz_1e21_V_per_m2": -1.73, "asymmetry": 0.31}, "Fe3": {"Vzz_1e21_V_per_m2": -0.97, "asymmetry": 0.75}}}, "ground_state": {"method": "r²SCAN", "program": "dft", "energy_above_hull_meV_per_atom": 0, "magnetic_order": "ferrimagnetic", "kind_of_order_is_decided_in_this_method": false}, "notes_on_the_results": {"notes": ["At V2, a coarser mesh of k-points changes the gradient by 9%.", "At V3, a coarser mesh of k-points changes the gradient by 6%.", "By Löwdin's projections, V1's d orbitals hold 3.96 electrons, and dxy + dx²−y² − (dxz + dyz)/2 − dz² is +0.06, with z along the axis of Vzz; V4's d orbitals hold 3.98 electrons, and dxy + dx²−y² − (dxz + dyz)/2 − dz² is −0.09, with z along the axis of Vzz; V5's d orbitals hold 3.97 electrons, and dxy + dx²−y² − (dxz + dyz)/2 − dz² is −0.03, with z along the axis of Vzz. These counts move charge from anions to cations, so they compare only between sites with like neighbours, and to about 0.03 electron. A positive imbalance makes Vzz more positive, but uneven p orbitals, which aren't counted, often outweigh it.", "At Hf1, Hf2, Hf3, Fe1, Fe2 and Fe3, a coarser mesh of k-points may change the gradient by up to a quarter, or by 0.04 × 10²¹ V/m² where it is small.", "Where the asymmetry is near 1, Vzz's sign and axis say little."]}, "run_times": {"this_property": ["r²SCAN single point with electric field gradients, 2 runs (18 atoms, spin-polarised): 10 min (360 k-points) and 1.9 h (780 k-points) on 16 vCPUs (Intel Xeon).", "r²SCAN single point (18 atoms, 360 k-points, spin-polarised): 12 min on 16 vCPUs (Intel Xeon).", "Together these used 37 vCPU-hours."]}}